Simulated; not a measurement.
{"property": "adsorption energy", "adsorbate": "SiH3(NSi2H6)", "adsorbate_name": "trisilylamine", "adsorbate_formula": "H9NSi3", "surface": "a free monolayer of h-BN", "series": ["Adsorption of the monoaminosilanes on a free monolayer of h-BN, changing the amino group", "Adsorption of SiH3(NSi2H6) on layered materials, changing the material"], "definition": "The energy of the slab with one adsorbate, less those of the relaxed clean slab and the free adsorbate, so that a negative one means binding. It has no zero-point, thermal or spin–orbit term.", "method": "Plane-wave PAW DFT, with a dipole correction and Gaussian smearing of 0.01 eV, extrapolated to none. r²SCAN+rVV10 relaxed the slabs at a cutoff of 570 eV with the Γ point. rev-vdW-DF2, RPBE-D3, HSE06-D3 and ωB97M-V are self-consistent single points on those structures, at 510 eV (570 for ωB97M-V). D3 is the dftd3 library's, with zero damping for RPBE and Becke–Johnson damping for HSE06. The free adsorbate is in a box, at Γ, relaxed from a conformer that the learned potential OrbMol chose. The DFT code's cutoffs are the middle of a smooth edge, and its single points have its search for lower electronic states. The slab's runs have no spin, and that with the adsorbate was tested for a magnetic state.", "slab": "The sheet has the bulk crystal's lattice, and one atom is held so that it can't drift. Its cell has 25 B and 25 N, and one adsorbate on one side, which is 0.74 per nm².", "search": "The learned potential PET-MAD with D3 and another learned potential proposed poses from 240 starts and 48 further moves. DFT took a few steps in 10 trials, and went on to relax 4. The search was for the whole molecule, and didn't look for its reactions, whose products may lie much lower. Starts were put in contact, so a barrier may lie between the gas and a structure here.", "known_errors": "Against 9 measured energies of hydrocarbons, N₂ and CO on graphite or graphene, r²SCAN+rVV10 passed our check. It missed them by 0.01 eV on average (3% of their mean), and changes between like cases by 0.02 eV (7%). The other methods' errors in the energies were 6% in rev-vdW-DF2 and 6% in RPBE-D3. None of those adsorbates had Si, so this case counts as unchecked. In 76 adsorptions of molecules on silicon and, less often, its oxide and nitride, mostly weak ones, the mean differences from our values corrected to CCSD(T) were 8% (0.05 eV) for r²SCAN+rVV10, 10% for rev-vdW-DF2, 12% for ωB97M-V, 15% for RPBE-D3 and 17% for HSE06-D3. In 70 random cases, two searches that were at least as thorough as this one differed by over 0.05 eV in five (by up to 1.2 eV, or about 50%), and in a sixth only one of them found a minimum with the molecule whole. So a lower structure is missed in a few per cent or more. In 25 cases, 1.3 to 2 times the area moved the energy by 0.02 eV on average (1%), and 0.19 at most. In 27 cases on nine crystalline faces, a slab half as thick again moved it by 0.01 eV on average (1%) and 0.08 at most, but on rutile TiO₂(110) the thickness moved it by up to 0.3 eV (12%).", "adsorption_energy_eV": {"r²SCAN+rVV10": -0.48, "rev-vdW-DF2": -0.48, "RPBE-D3": -0.47, "HSE06-D3": -0.6, "ωB97M-V": -0.61}, "agreement": "The 5 functionals agree on the sign. They span 0.14 eV, or 29% of r²SCAN+rVV10's value.", "in_r²SCAN+rVV10": {"geometry": {"about": "A bond here is a distance within 0.4 Å of the sum of two covalent radii, or 0.3 Å with H.", "binding": "No atom of it is within bonding distance of the surface, and it has no ordinary hydrogen bond.", "pair_that_comes_nearest_to_a_bond_ang": {"adsorbate Si to surface N": 3.52}, "height_of_its_lowest_N_over_the_outermost_B_and_N_ang": 3.36, "largest_move_in_the_slab_but_for_H_ang": {"N": 0.02}, "shortest_distance_to_its_periodic_images_ang": 7.36}, "parts_of_the_energy_eV": {"straining_the_slab": 0.0, "straining_the_adsorbate": 0.05, "joining_the_two_in_those_shapes": -0.53}, "rVV10's_term_within_the_whole_eV": -0.32, "bader_charges_e": {"net_on_the_adsorbate's_atoms": 0.0}, "dipole_of_the_free_adsorbate_debye": 0.01, "shift_of_the_vacuum_level_on_adsorption_eV": 0.08, "structure": {"about": "In Å, from the slab's nearest atom, with z along the outward normal.", "cell_ang": [[12.503, 0.0, 0.0], [-6.251, 10.828, 0.0], [0.0, 0.0, 21.0]], "adsorbate": ["Si -2.40 1.16 3.49", "H -3.62 0.57 2.88", "H -2.34 0.72 4.91", "H -1.18 0.68 2.81", "Si -1.03 3.83 3.49", "N -2.48 2.89 3.36", "Si -4.03 3.69 3.50", "H 0.09 3.08 2.86", "H -1.22 5.13 2.80", "H -0.66 4.11 4.90", "H -4.44 3.86 4.91", "H -3.93 5.03 2.88", "H -5.06 2.87 2.81"], "nearest_atoms_of_the_slab": ["B 0.00 0.00 0.00", "B -1.25 6.50 0.00", "B -6.25 2.17 0.00", "N 0.00 5.77 -0.01", "N -1.25 -0.72 -0.01", "B 0.00 4.33 -0.02", "N 0.00 1.44 -0.01", "N -6.25 3.61 -0.01", "B -2.50 0.00 -0.01", "N 1.25 3.61 -0.02", "N -2.50 5.77 -0.01", "B -5.00 4.33 -0.01", "N -5.00 1.44 0.00", "N -5.00 5.77 -0.01", "N -3.75 -0.72 -0.01", "B -1.25 2.17 -0.01", "B -3.75 2.17 -0.01", "B -2.50 4.33 -0.01", "N -3.75 3.61 -0.01", "N -2.50 1.44 -0.01", "N -1.25 3.61 -0.02", "B 1.25 2.17 0.00", "B -3.75 6.50 0.00", "B -5.00 0.00 0.00"]}}, "orbital_levels_from_the_vacuum_eV": {"about": "A thin slab's edges differ from a thick crystal's, and may be those of either face. An empty level within 1.2 eV of the vacuum is left out.", "r²SCAN+rVV10": {"clean_slab_over_the_whole_zone": {"highest_filled": -6.03}, "free_adsorbate": {"highest_filled": -6.68}, "clean_slab_on_the_mesh": {"highest_filled": -6.44}, "with_the_adsorbate_on_the_mesh": {"highest_filled": -6.52, "shares_of_those_on_the_adsorbate": [0.0]}}, "HSE06": {"clean_slab_over_the_whole_zone": {"highest_filled": -6.57}, "free_adsorbate": {"highest_filled": -7.3}, "clean_slab_on_the_mesh": {"highest_filled": -7.0}, "with_the_adsorbate_on_the_mesh": {"highest_filled": -7.1, "shares_of_those_on_the_adsorbate": [0.01]}}}, "runs_below": "They are those on the slab with its adsorbate, and any that ran out of memory. The references' had like inputs, and are left out with their warnings. The first steps were stopped after six on purpose, which the DFT code can call a failure.", "run_times": ["relaxations with a learned potential, and not DFT (63 atoms): 20 s on one shared H100.", "search for poses with the learned potential PET-MAD-S 1.6.0 and D3 (63 atoms): 614 s on 16 vCPUs (Intel Xeon).", "r²SCAN+rVV10 first steps from several poses in the DFT code, 3 runs (63 atoms): 116 to 189 s each on 8 vCPUs (AMD EPYC, Intel Xeon).", "r²SCAN+rVV10 relaxation, 4 runs (63 atoms): 17 to 211 s each on 8 vCPUs (AMD EPYC, Intel Xeon).", "r²SCAN+rVV10 single point, 2 runs (63 atoms): 59 to 163 s each on 8 vCPUs (AMD EPYC, Intel Xeon).", "rev-vdW-DF2 and RPBE single points (63 atoms): 64 s on 8 vCPUs (Intel Xeon).", "HSE06 single point (63 atoms): 289 s on 8 vCPUs (Intel Xeon).", "ωB97M-V single point (63 atoms): 289 s on 8 vCPUs (AMD EPYC)."]}